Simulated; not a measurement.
{"material": "CoAl(110) on Mo-ended Mo₃Si(110) (A15 structure)", "family": "metal films on silicides and a germanide", "design": {"metal": "CoAl(110)", "substrate": "Mo3Si(110):Mo"}, "interface": "CoAl(110) on Mo-ended Mo₃Si(110) (A15 structure)", "metal_structure": "caesium chloride", "model": "A clean film on a clean face, at 0 K. It is strained to a common cell with at least six of its atoms to a layer, and never to a smaller one or a multiple of that, even where the two lattices match, so it usually meets the face at many different sites. The work of adhesion is the work to part them, or twice the metal's surface energy if that is less. The contact angle follows from it by the Young–Dupré equation.", "method": "r²SCAN+rVV10 with PAW at 450 eV, in the DFT code. The learned potential PET-MAD searched for the face's reconstruction and the film's placing, and DFT relaxed the lowest that it found, with the ceramic's lower half held and the film's outer layers rigid. There is no dipole correction. Each material's crystal and surface energy, and an insulator's band edges, were calculated once beforehand, and aren't among this design's timed runs.", "check_against_measurements": {"summary": "No measurement of wetting was found for these crystals, so the values are unchecked. On insulating oxides and halides, the same method's changes were 0.73 J/m² off, against 0.84 for predicting none.", "properties": {}}, "warnings": ["This face's ending names its highest atoms, or an ionic crystal's highest cation, which needn't make up its whole outer plane.", "The film is perfectly ordered, and none of its elements is let gather at a face. Its contact angle is only formal."], "work_of_adhesion_J_per_m2": 4.73, "work_to_part_J_per_m2": 4.73, "work_to_part_before_sides_relax_J_per_m2": 5.38, "work_to_part_by_PET_MAD_J_per_m2": 4.13, "given_back_as_sides_relax_J_per_m2": {"film": 0.41, "ceramic": 0.24}, "contact_angle_degrees": 40, "metal_surface_energy_J_per_m2": 2.67, "ceramic_surface_energy_mean_of_both_faces_J_per_m2": 3.19, "first_layer_above_highest_ceramic_atom_angstrom": 1.83, "first_layer_to_nearest_ceramic_atom": {"Al–Mo": {"least_angstrom": 2.61, "mean_angstrom": 2.73, "film_atoms": 3, "film_atoms_near_the_least": 3, "near_means_within_angstrom": 0.35}, "Al–Si": {"least_angstrom": 4.6, "mean_angstrom": 4.75, "film_atoms": 3, "film_atoms_near_the_least": 2, "near_means_within_angstrom": 0.35}, "Co–Mo": {"least_angstrom": 2.42, "mean_angstrom": 2.45, "film_atoms": 3, "film_atoms_near_the_least": 3, "near_means_within_angstrom": 0.35}, "Co–Si": {"least_angstrom": 4.39, "mean_angstrom": 4.6, "film_atoms": 3, "film_atoms_near_the_least": 2, "near_means_within_angstrom": 0.35}}, "in_the_top_angstrom_of_a_cell_of_the_bare_face": "4 Mo", "area_angstrom2": 33.6, "film_principal_strains": [-0.0013, -0.0013], "angle_as_laid_between_film_shortest_in_plane_bond_and_face_shortest_repeat_degrees": 0.0, "k_mesh": [5, 4, 1], "crystals": ["Mo₃Si is indexed in Pm-3n, with a = 4.874 Å, as DFT relaxed it. It started from the Crystallography Open Database's entry 1539541, which PET-MAD relaxed first.", "CoAl is indexed in Pm-3m, with a = 2.818 Å, as DFT relaxed it. It started from the Materials Project's entry mp-284, which PET-MAD relaxed first."], "structure_relaxed_by_PET_MAD": {"cell_angstrom": [[0.0, -4.874, 0.0], [6.893, 0.0, 0.0], [0.0, 0.0, 28.082]], "elements": ["Mo", "Mo", "Mo", "Mo", "Mo", "Mo", "Si", "Si", "Mo", "Mo", "Mo", "Mo", "Mo", "Mo", "Si", "Si", "Mo", "Mo", "Mo", "Mo", "Mo", "Mo", "Si", "Si", "Al", "Al", "Al", "Co", "Co", "Co", "Al", "Al", "Al", "Co", "Co", "Co", "Al", "Al", "Al", "Co", "Co", "Co", "Al", "Al", "Al", "Co", "Co", "Co"], "positions_angstrom": [[4.245, -2.399, 14.675], [6.09, -0.037, 14.677], [1.722, -1.22, 13.904], [1.723, -3.656, 13.987], [6.021, -2.439, 13.067], [4.318, -4.87, 13.066], [6.907, 0.011, 12.177], [3.432, -2.444, 12.176], [0.879, -2.437, 11.34], [2.566, -4.873, 11.34], [5.17, -1.218, 10.475], [5.171, -3.656, 10.471], [2.585, -2.437, 9.588], [0.862, 0.0, 9.588], [3.446, -4.874, 8.712], [0.001, -2.437, 8.712], [4.4, -2.437, 7.866], [5.939, -4.874, 7.866], [1.723, -1.219, 7.016], [1.724, -3.656, 7.016], [6.116, -2.438, 6.063], [4.223, 0.0, 6.063], [6.809, -0.001, 5.5], [3.53, -2.437, 5.5], [5.173, -3.65, 16.786], [9.934, -5.116, 16.184], [7.304, -2.187, 16.184], [7.59, -4.583, 16.548], [5.172, -6.088, 16.751], [9.648, -2.718, 16.549], [6.362, -5.274, 18.622], [3.982, -2.025, 18.621], [8.618, -3.649, 18.566], [6.347, -2.824, 18.626], [3.996, -4.474, 18.624], [8.619, -6.086, 18.557], [5.171, -3.649, 20.59], [9.767, -5.274, 20.59], [7.469, -2.024, 20.59], [7.469, -4.461, 20.59], [5.171, -6.086, 20.59], [9.767, -2.837, 20.59], [6.32, -5.274, 22.582], [4.023, -2.024, 22.582], [8.618, -3.649, 22.582], [6.32, -2.837, 22.582], [4.023, -4.461, 22.582], [8.618, -6.086, 22.582]]}, "structure_relaxed_by_DFT": {"cell_angstrom": [[0.0, -4.874, 0.0], [6.893, 0.0, 0.0], [0.0, 0.0, 28.082]], "elements": ["Mo", "Mo", "Mo", "Mo", "Mo", "Mo", "Si", "Si", "Mo", "Mo", "Mo", "Mo", "Mo", "Mo", "Si", "Si", "Mo", "Mo", "Mo", "Mo", "Mo", "Mo", "Si", "Si", "Al", "Al", "Al", "Co", "Co", "Co", "Al", "Al", "Al", "Co", "Co", "Co", "Al", "Al", "Al", "Co", "Co", "Co", "Al", "Al", "Al", "Co", "Co", "Co"], "positions_angstrom": [[4.28, -2.378, 14.628], [6.06, -0.057, 14.628], [1.723, -1.217, 13.894], [1.723, -3.654, 13.957], [6.037, -2.44, 13.033], [4.302, -4.869, 13.033], [6.917, 0.009, 12.15], [3.422, -2.445, 12.151], [0.859, -2.44, 11.309], [2.587, -4.87, 11.309], [5.17, -1.218, 10.458], [5.17, -3.655, 10.457], [2.585, -2.437, 9.588], [0.862, 0.0, 9.588], [3.446, -4.874, 8.712], [0.001, -2.437, 8.712], [4.4, -2.437, 7.866], [5.939, -4.874, 7.866], [1.723, -1.219, 7.016], [1.724, -3.656, 7.016], [6.116, -2.438, 6.063], [4.223, 0.0, 6.063], [6.809, -0.001, 5.5], [3.53, -2.437, 5.5], [5.171, -3.653, 16.723], [9.908, -5.145, 16.183], [7.327, -2.162, 16.186], [7.574, -4.554, 16.476], [5.171, -6.091, 16.692], [9.66, -2.752, 16.476], [6.363, -5.272, 18.563], [3.979, -2.034, 18.563], [8.617, -3.653, 18.508], [6.345, -2.826, 18.557], [3.996, -4.48, 18.557], [8.617, -6.09, 18.476], [5.171, -3.653, 20.529], [9.766, -5.278, 20.529], [7.468, -2.028, 20.529], [7.468, -4.465, 20.529], [5.171, -6.09, 20.529], [9.766, -2.84, 20.529], [6.32, -5.278, 22.522], [4.022, -2.028, 22.522], [8.617, -3.653, 22.522], [6.32, -2.84, 22.522], [4.022, -4.465, 22.522], [8.617, -6.09, 22.522]]}, "run_times": ["search of a film's placings with PET-MAD (48 atoms): 45 s on 16 vCPUs (Intel Xeon).", "r²SCAN+rVV10 relaxation of a slab, 5 runs (24 to 48 atoms): 19 to 146 s each on 16 vCPUs (AMD EPYC, Intel Xeon)."]}